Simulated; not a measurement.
{"formula": "RbSr2IO6", "space_group": "R-3", "property": "spin–orbit splittings at the band edges", "method": {"name": "r²SCAN with spin–orbit coupling", "program": "dft", "known_error": "In our tests on 11 semiconductors with no atom heavier than tellurium, r²SCAN's split-off energies were typically 5% under the measured ones (in Carrier and Wei, arXiv:cond-mat/0403409), while its gaps are usually too narrow, and its spin splittings have had only one test against measurement (Sakano et al., arXiv:1205.3005)."}, "notes": ["The bands, and so the gap, were made self-consistent with spin–orbit coupling, with no atom moved.", "The crystal has an inversion, which with time reversal keeps every level twofold, so no band's spins are split.", "Coordinates of k are in the reciprocal axes of the conventional cell.", "The remaining notes are on the crystal's structure and ground state.", "The gap in r²SCAN is typically 20 to 30% too narrow, by our tests."], "structure": {"cell": {"a": 6.297, "c": 14.43}, "sites": [["Rb", "3a", 0, 0, 0], ["Sr", "6c", 0, 0, 0.2707], ["I", "3b", 0, 0, 0.5], ["O", "18f", -0.0025, 0.2411, 0.423]], "relaxed_in": "r²SCAN", "starting_structure": "a calculated one from the Alexandria database"}, "values": {"r²SCAN_gap_without_the_coupling_eV": 3.42, "r²SCAN_gap_with_the_coupling_eV": 3.42, "valence_top_at": "zone-boundary point k = (0.5, 0, 0.5)", "conduction_bottom_at": "Γ", "valence_spin_splitting_meV": 0, "valence_spin_splitting_coefficient_α_eV_Å": 0, "conduction_spin_splitting_meV": 0, "conduction_spin_splitting_coefficient_α_eV_Å": 0}, "ground_state": {"method": "r²SCAN", "program": "dft", "energy_above_hull_meV_per_atom": 32, "magnetic_order": "none"}, "notes_on_the_results": {"notes": ["Without the coupling, neither edge is a threefold level that lies clear of the other bands, so no split-off energy is given.", "The remaining notes are on the crystal's structure and ground state.", "The crystal lies 32 meV per atom above another structure of this formula, one built by analogy with a form of NaSr₂IO₆, in space group P2_1/c."]}, "run_times": {"this_property": ["r²SCAN+SOC single point with band energies (10 atoms, 4×4×4 k-mesh, with a search for the band edges over many further k-points): 8 s on 16 vCPUs (Intel Xeon)."]}}